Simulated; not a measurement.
{"formula": "PtGeF6", "space_group": "C2/m", "property": "band gap under pressure", "method": {"name": "r²SCAN+rVV10, from cells of slightly less and more volume with the shape and atoms relaxed, at 0 K", "program": "dft", "known_error": "In our tests of r²SCAN on nine mostly stiff crystals without moments, the gap's dE/d ln V was on average 1.0 eV from the measured one and its dE/dP 7 meV per GPa, though a soft crystal's error per GPa can be many times that."}, "notes": ["Its molecules, chains or layers are only weakly bound to one another, so the modulus, and any slope per GPa, is rough.", "The slopes leave out spin–orbit coupling, which can change them.", "The remaining notes are on the crystal's structure and ground state.", "In our tests on compounds of Rh, Ir, Pd, Pt or Au with oxygen or a halogen, the gap in r²SCAN+rVV10 was typically 30 to 50% narrower than HSE06's, which may itself be too wide.", "With spin–orbit coupling a gap in r²SCAN+rVV10 is usually too narrow, so it needn't be nearer the real one than the gap without."], "caution": "Some of these results are doubtful; see the notes after them.", "structure": {"cell": {"a": 8.929, "b": 5.308, "c": 4.56, "beta": 109.4}, "sites": [["Pt", "2a", 0, 0, 0], ["Ge", "2d", 0, 0.5, 0.5], ["F", "4i", 0.335, 0, 0.6142], ["F", "8j", 0.0959, 0.2535, 0.7921]], "relaxed_in": "r²SCAN+rVV10", "starting_structure": "a calculated one from the Alexandria database"}, "values": {"gap_slope_with_pressure_meV_per_GPa": 3.8, "gap_slope_with_log_volume_eV": -0.13, "least_direct_gap_slope_with_log_volume_eV": -0.33, "hydrostatic_bulk_modulus_GPa": 33.3}, "ground_state": {"method": "r²SCAN+rVV10", "program": "dft", "energy_above_hull_meV_per_atom": 48, "band_gap_eV": 2.05, "band_gap_with_spin_orbit_eV": 1.85, "magnetic_order": "none"}, "notes_on_the_results": {"notes": ["With 2% less and more volume (steps of 0.02 in ln V), and the shape and atoms relaxed, the pressure changes by +0.74 and −0.59 GPa, which is a bulk modulus of 33.3 GPa. Each 1% of volume changes a by 0.70%, b by 0.07% and c by 0.17%, and the angles too.", "The r²SCAN+rVV10 gap changes by +2 meV when squeezed and by −3 meV when stretched, so dE/d ln V is −0.13 eV and dE/dP is 3.8 meV per GPa.", "The least direct gap changes by +7 meV when squeezed and by −7 meV when stretched, so its dE/d ln V is −0.33 eV and its dE/dP is 10.0 meV per GPa.", "A slope of under 1 eV in the volume is within the method's error, so even its sign is unsure.", "The remaining notes are on the crystal's structure and ground state.", "The crystal's relaxation began in space group P-1 with 8 atoms in the primitive cell, and ended within 0.03 Å of the higher symmetry of space group C2/m."]}, "run_times": {"this_property": ["r²SCAN+rVV10 relaxation in a fixed cell, 9 runs (8 atoms, 392 k-points): from 6 s (1 step) to 19 s (5 steps) on 16 vCPUs (AMD EPYC), summing to 96 s.", "r²SCAN+rVV10 single point with band energies, 3 runs (8 atoms, 105 k-points, bands at 96 k-points): 8 to 9 s each on 4 vCPUs (AMD EPYC), summing to 25 s.", "Together these used 27 vCPU-minutes."]}}